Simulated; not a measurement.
{"formula": "BaCaPd2Zn2", "space_group": "P-3m1", "property": "orbital make-up of the electronic states", "method": {"name": "r²SCAN, with Löwdin's projections of the states", "program": "our DFT code", "known_error": "In our tests on 61 crystals, our DFT code and VASP agreed within 0.05 eV on a centre and 1 point on a share nine times in ten, but another choice of orbitals often changes a share by 10 to 60% of itself, and typically moves a centre by 0.1 eV, or by 0.3 for an early metal's d and 0.7 for a metal's p."}, "notes": ["Our DFT code projects the states on free atoms' orbitals, made orthogonal by Löwdin's method, and our own script averages over energy, so counts and shares are approximate.", "A shell's centre is the mean energy of the middle 80% of its filled states, over all its element's atoms, and its marks are the means around their 10% and 90% points. Its count includes its share of the bonds, so a formally empty shell has one too.", "In our tests against measurement (in arXiv:1505.05245 and arXiv:2007.11150), r²SCAN put the d states of Zn and Cd 1.6 to 3.2 eV too high.", "Energies are from the Fermi level, and states are counted down to −12 eV, or −17 for Ba 5p and Zn 3d. A shell may have gaps between its marks, so its centre is a mean and needn't be a level. Weight in a distant band can pull a mark far out, and the centre too.", "Densities of states are of both spins, and are converged to about 5%, except beside narrow peaks and in dips. Those at the Fermi level are averaged over about 0.1 eV, so beside a steep edge they take in its tail.", "The empty d shells of Ba and Ca are projected on for the shares, and not for the counts.", "The d shells of Ba and Ca are wide enough to take in part of the neighbours' states, so their weight at the Fermi level can be too high.", "These states are calculated without spin–orbit coupling, which would split Ba 5p."], "caution": "Some of these results are doubtful; see the notes after them.", "values": {"filled_shells": {"Ba 5p": {"electrons_per_atom": 6.0, "centre_eV": -13.98, "lower_mark_eV": -14.2, "upper_mark_eV": -13.9}, "Pd 4d": {"electrons_per_atom": 9.7, "centre_eV": -2.95, "lower_mark_eV": -3.9, "upper_mark_eV": -2.3}, "Zn 3d": {"electrons_per_atom": 10.0, "centre_eV": -7.43, "lower_mark_eV": -7.5, "upper_mark_eV": -7.4}}, "states_at_the_fermi_level_per_eV_per_atom": 0.37, "mean_states_per_eV_per_atom_in_ranges_from_the_fermi_level": {"−1.5 to 0 eV": 0.31, "−0.3 to 0 eV": 0.28, "0 to 0.3 eV": 0.48, "0 to 1.5 eV": 0.68}, "shares_at_the_fermi_level_percent": {"Ba 5d": 24, "Ca 3d": 13, "Pd 4d": 9, "the rest": 54}, "states_at_the_fermi_level_per_eV_per_atom_of_its_element": {"Ba 5d": 0.53, "Ca 3d": 0.28, "Pd 4d": 0.1, "Zn 3d": 0.005}}, "structure": {"cell": {"a": 4.433, "c": 8.306}, "sites": [["Ba", "1a", 0, 0, 0], ["Ca", "1b", 0, 0, 0.5], ["Pd", "2d", "1/3", "2/3", 0.2892], ["Zn", "2d", "1/3", "2/3", 0.7076]], "relaxed_in": "r²SCAN", "starting_structure": "a calculated one from the Alexandria database"}, "ground_state": {"method": "r²SCAN", "program": "our DFT code", "energy_above_hull_meV_per_atom": 21, "magnetic_order": "none"}, "notes_on_the_results": {"notes": ["Within 1.5 eV of the Fermi level the density of states, per eV and atom and averaged over about 0.1 eV, is highest (0.85) at +1.05 eV. Within 1.5 eV of the Fermi level it is lowest (0.27) at −0.15 eV.", "The rest of the states lies in shells that aren't named, such as most elements' outer s, or in no orbital, as between the atoms. At the Fermi level it is so large that the named shells are a poor description. Most metals' empty p shells aren't projected on, so their neighbours' counts and shares take in part of that weight."]}, "run_times": {"this_property": ["Our DFT code, r²SCAN single point with density of states, 2 runs (6 atoms, 405 k-points, 2,312-point k-mesh for the density of states): 11 to 12 s each on 16 vCPUs (AMD EPYC).", "Of these, the runs added for the analysis of the shells (methods run: r²SCAN) used 3.2 vCPU-minutes.", "Of these, the runs added for the analysis of the Fermi level (methods run: r²SCAN) used 2.9 vCPU-minutes.", "A calculation may also rest on runs that weren't added for it."]}}